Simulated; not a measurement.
{"formula": "AgMnPdO4", "space_group": "Imma", "property": "Bader charges", "method": {"name": "r²SCAN+U (U = 1.7 eV on Mn), with Bader's analysis of the density", "program": "our DFT code", "known_error": "In our tests on over 100 crystals, our DFT code's and VASP's mean charges of an element differed by 0.01 e in the median, and by about 0.3 e at most, in perchlorates, where our DFT code's match a calculation with all the electrons."}, "notes": ["Sites are numbered by element in the order of the structure's list, and are given only where an element's atoms differ by 0.05 e or more.", "A Bader charge is not an oxidation state: in a salt it's usually smaller, and in an alloy it also counts how the atoms share the space.", "Our own script averages the atoms' charges, and gives any maximum of the density on a bond between two like atoms of a non-metal or metalloid to those atoms.", "The remaining notes are on the crystal's structure and ground state.", "In our tests on oxides, the gap in r²SCAN with a U missed measured ones by 0.5 eV on average, and was about as often too wide as too narrow.", "r²SCAN+U can choose the wrong magnetic order, or give one to a crystal that really has none."], "structure": {"cell": {"a": 5.892, "b": 6.247, "c": 9.224}, "sites": [["Ag", "4e", 0, 0.25, 0.6482], ["Mn", "4c", 0.25, 0.25, 0.25], ["Pd", "4a", 0, 0, 0], ["O", "8h", 0, 0.0461, 0.219], ["O", "8i", 0.2189, 0.25, 0.0096]], "relaxed_in": "r²SCAN+U (U = 1.7 eV on Mn)", "starting_structure": "a calculated one from the Alexandria database"}, "values": {"mean_charges_e": {"Ag": 0.76, "Mn": 1.8, "Pd": 1.43, "O": -1.0}, "charges_of_unlike_sites_e": {"O1": -1.06, "O2": -0.94}, "mean_basin_volumes_Å3": {"Ag": 18.7, "Mn": 8.5, "Pd": 11.6, "O": 11.5}}, "ground_state": {"method": "r²SCAN+U", "program": "our DFT code", "energy_above_hull_meV_per_atom": 63, "magnetic_order": "antiferromagnetic"}, "run_times": {"this_property": ["Our DFT code, r²SCAN+U single point with Bader charges (14 atoms, 240 k-points, spin-polarised): 43 s on 16 vCPUs (AMD EPYC)."]}}